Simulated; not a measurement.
{"formula": "Hg11Ga4As4Br16", "space_group": "C2/m", "property": "refractive index and optical absorption", "method": {"name": "r²SCAN+rVV10 by independent particles, moved to HSE06's gap, without excitons, local fields, phonons or spin–orbit coupling", "program": "dft", "known_error": "In our tests on 54 crystals with direct gaps over 1.2 eV, it missed the refractive index measured below the gap by 3% on average, while Abbe numbers were about a quarter too high, and absorption near the edge was often only half the measured."}, "notes": ["If p, d or f levels of Hg form a band edge, spin–orbit coupling mixes them, which can shrink the spread between polarisations.", "The onsets share the error of HSE06's gap. In our tests on 150 semiconductors to which it gave 1 to 4 eV, HSE06 missed the measured gap by 0.3 eV on average, and was up to about 1 eV too narrow in ionic ones.", "Coordinates of k are in the reciprocal axes of the conventional cell.", "The remaining notes are on the crystal's structure and ground state.", "The gap in r²SCAN+rVV10 is typically 20 to 30% too narrow, by our tests."], "caution": "Some of these results are doubtful; see the notes after them.", "values": {"refractive_index_at_long_wavelengths": 2.35, "electronic_permittivity": 5.51, "refractive_index_at_589_nm": 2.68, "refractive_index_at_589_nm_by_polarisation": {"along b": 2.32, "along a": 2.39, "perpendicular to the ab plane": 3.23}, "birefringence_at_long_wavelengths": 0.431, "birefringence_at_589_nm": 0.909, "abbe_number": null, "onset_of_direct_absorption_at_1_per_μm_eV": 2.26, "onset_above_band_gap_eV": 0.27, "onset_of_direct_absorption_at_10_per_μm_eV": 2.7, "direct_absorption_at_589_nm_per_μm": 0, "efficiency_of_an_ideal_solar_cell_0.5_μm_thick_by_direct_absorption_percent": 14.7}, "structure": {"cell": {"a": 13.184, "b": 7.575, "c": 22.794, "beta": 101.31}, "sites": [["Hg", "2a", 0, 0, 0], ["Hg", "4i", 0.008, 0, 0.1153], ["Hg", "4i", 0.1943, 0, 0.286], ["Hg", "4i", 0.4592, 0, 0.4436], ["Hg", "8j", 0.0553, 0.2518, 0.7218], ["Ga", "4i", 0.2625, 0, 0.6126], ["Ga", "4i", 0.3147, 0, 0.111], ["As", "4i", 0.0141, 0, 0.2291], ["As", "4i", 0.3813, 0, 0.3324], ["Br", "4i", 0.0845, 0, 0.5779], ["Br", "4i", 0.2959, 0, 0.7177], ["Br", "4i", 0.2804, 0, 0.0081], ["Br", "4i", 0.5069, 0, 0.8496], ["Br", "8j", 0.161, 0.2455, 0.4173], ["Br", "8j", 0.2554, 0.2531, 0.8485]], "relaxed_in": "r²SCAN+rVV10", "starting_structure": "a measured one from the Crystallography Open Database"}, "ground_state": {"method": "r²SCAN+rVV10", "program": "dft", "energy_above_hull_meV_per_atom": 0, "magnetic_order": "none"}, "notes_on_the_results": {"notes": ["Every transition is moved up by 0.42 eV, which makes the least direct gap 2.25 eV, as in HSE06. The band gap in HSE06 is 1.99 eV, and without phonons nothing is absorbed between the two.", "The transition across r²SCAN+rVV10's least direct gap, at the zone-boundary point k = (0, 0, 0.5), is allowed: its Kane energy 2|p|²/m is 5.11 eV, as a mean over polarisations.", "Some polarisation reaches 1 per μm at 2.25 eV, and at 2.73 eV all of them do, a spread of 0.48 eV. The first polarisation lies perpendicular to the ab plane and the last along b, 90° apart.", "Up to 9 eV, the mean ε₂, smoothed by 0.1 eV, has peaks of 7.3 at 3.0 eV, 5.5 at 3.4 eV, 5.8 at 4.8 eV and 4.9 at 7.5 eV.", "The mean index rises by 0.3620 from 656 to 486 nm, for an Abbe number of 4.7, which doesn't count, since the crystal absorbs at or near those wavelengths.", "Sunlight (AM1.5G) offers 14.8 mA/cm² above the band gap of 1.99 eV, of which a film 500 nm thick on a mirror, with no reflection at its front, absorbs 9.5 by direct transitions. With only the radiative loss of a perfect absorber with that gap, a film's efficiency would be 14.7%.", "Spin–orbit coupling, which is left out, widens the least direct gap by 0.07 eV, and may move the onsets by as much.", "The remaining notes are on the crystal's structure and ground state.", "The crystal's relaxation moved far from the starting structure."]}, "run_times": {"this_property": ["HSE06 single point with band energies (35 atoms, 9 k-points, bands at 5 k-points): 55 s on 32 vCPUs (AMD EPYC).", "r²SCAN+rVV10 single point with independent-particle optics (35 atoms, 15 k-points, 414 bands, k·p interpolation between the k-points): 95 s on 16 vCPUs (AMD EPYC).", "r²SCAN+rVV10 single point with independent-particle optics (35 atoms, 15 k-points, 1 k-point for the optics, 67 empty bands): 52 s on 16 vCPUs (AMD EPYC).", "Together these used 69 vCPU-minutes."]}}